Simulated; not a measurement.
{"material": "amorphous Ta₀.₆Ti₀.₄O₂.₃ on 4H-SiC", "family": "amorphous insulators on GaN and silicon carbide", "design": {"channel": "4H-SiC", "host": "Ta", "guest": "Ti", "share": 0.4, "nitrogen": 0}, "what": "one periodic stack of amorphous Ta₀.₆Ti₀.₄O₂.₃ and 4H-SiC(0001), with two interfaces", "formula": "Ta18Ti12C120H24O81Si120", "method": "Quenched from the melt with the learned potential PET-MAD, and partly relaxed in r²SCAN with the channel's inner planes held. The barriers use this stack's line-up, HSE06 edges for the channel, and dielectric-dependent PBE0 edges for the vibrating glass. The channel is two mirrored halves, whose backs are capped with hydrogen and face each other across a gap.", "check_against_measurements": {"summary": "Barriers for holes were compared with 18 photoemission values from three groups, mostly of simple oxides on GaN. A change of insulator within one group's values was 0.63 eV off, against 1.03 eV for predicting no change, but among the metal oxides alone it was hardly better than predicting no change. Barriers for electrons failed the same check (1.6 eV off, no better than no change), and oxynitrides, the interface's own dipole and the other properties are unchecked.", "properties": {"barrier for holes": {"bar": "missed, with an error in a change of 0.63 eV, where 0.5 was allowed and predicting no change gives 1.03", "least_change_taken_as_resolved": "0.65 eV"}}, "failed": {"barrier for electrons": "an error in a change of 1.63 eV, against a bar of 0.50 and 1.60 for predicting no change"}}, "caveats": ["The hybrid's gaps of these glasses can miss those of real films by about 2 eV either way. Silica's is 9.9 eV against a measured 8.9 (Afanas'ev and Stesmans, 2000), and MgO's barriers on GaN are 2.3 eV for holes and 0.1 for electrons, against a measured 1.2 and 2.8 (Supardan and colleagues, 2019)."], "caution": "Some of these results are doubtful; see the notes after them.", "quench_ps": 13.8, "barriers_ev": {"electrons": -0.182, "holes": 2.347}, "r2scan_gap_at_one_k_point_ev": 1.848, "largest_force_left_ev_angstrom": 0.12, "structure_from_learned_potential": {"lattice_angstrom": [[9.228, 5.328, 0.0], [-9.228, 5.328, 0.0], [0.0, 0.0, 46.683]], "sites_fractional": [["Si", 0.0, 0.5016, 0.5873], ["Si", 0.163, 0.831, 0.5883], ["Si", 0.9942, 0.9966, 0.5884], ["Si", 0.1696, 0.3356, 0.5878], ["Si", 0.3385, 0.6712, 0.5885], ["Si", 0.3305, 0.1668, 0.5865], ["Si", 0.4984, 0.5008, 0.5868], ["Si", 0.6639, 0.8353, 0.587], ["Si", 0.4973, 0.0036, 0.5865], ["Si", 0.6664, 0.333, 0.5867], ["Si", 0.8318, 0.6676, 0.5866], ["Si", 0.8331, 0.1691, 0.5864], ["C", 0.1681, 0.6664, 0.5746], ["C", 0.3289, 0.9995, 0.5736], ["C", 0.1629, 0.1653, 0.5745], ["C", 0.3334, 0.5025, 0.5735], ["C", 0.4997, 0.8373, 0.5735], ["C", 0.4996, 0.3337, 0.5736], ["C", 0.6649, 0.6679, 0.5736], ["C", 0.8312, 0.0011, 0.5738], ["C", 0.6662, 0.1678, 0.5729], ["C", 0.8328, 0.5005, 0.5737], ["C", 0.9985, 0.8335, 0.5735], ["C", 0.0021, 0.3358, 0.5741], ["Si", 0.1671, 0.6665, 0.5338], ["Si", 0.332, 0.9996, 0.5333], ["Si", 0.1656, 0.166, 0.5336], ["Si", 0.3331, 0.5006, 0.5333], ["Si", 0.4998, 0.8339, 0.5332], ["Si", 0.5, 0.3334, 0.5331], ["Si", 0.6663, 0.6669, 0.5332], ["Si", 0.8329, 0.0, 0.5333], ["Si", 0.6665, 0.1666, 0.5329], ["Si", 0.8333, 0.5001, 0.5332], ["Si", 0.0, 0.8336, 0.5334], ["Si", 0.0009, 0.3341, 0.5334], ["C", 0.1667, 0.5, 0.5197], ["C", 0.3333, 0.8333, 0.5197], ["C", 0.1667, 1.0, 0.5197], ["C", 0.3333, 0.3333, 0.5197], ["C", 0.5, 0.6667, 0.5197], ["C", 0.5, 0.1667, 0.5197], ["C", 0.6667, 0.5, 0.5197], ["C", 0.8333, 0.8333, 0.5197], ["C", 0.6667, 1.0, 0.5197], ["C", 0.8333, 0.3333, 0.5197], ["C", 0.0, 0.6667, 0.5197], ["C", 0.0, 0.1667, 0.5197], ["Si", 0.1667, 0.5, 0.4792], ["Si", 0.3333, 0.8333, 0.4792], ["Si", 0.1667, 1.0, 0.4792], ["Si", 0.3333, 0.3333, 0.4792], ["Si", 0.5, 0.6667, 0.4792], ["Si", 0.5, 0.1667, 0.4792], ["Si", 0.6667, 0.5, 0.4792], ["Si", 0.8333, 0.8333, 0.4792], ["Si", 0.6667, 1.0, 0.4792], ["Si", 0.8333, 0.3333, 0.4792], ["Si", 0.0, 0.6667, 0.4792], ["Si", 0.0, 0.1667, 0.4792], ["C", 0.1667, 0.6667, 0.4656], ["C", 0.3333, 0.0, 0.4656], ["C", 0.1667, 0.1667, 0.4656], ["C", 0.3333, 0.5, 0.4656], ["C", 0.5, 0.8333, 0.4656], ["C", 0.5, 0.3333, 0.4656], ["C", 0.6667, 0.6667, 0.4656], ["C", 0.8333, 0.0, 0.4656], ["C", 0.6667, 0.1667, 0.4656], ["C", 0.8333, 0.5, 0.4656], ["C", 0.0, 0.8333, 0.4656], ["C", 0.0, 0.3333, 0.4656], ["Si", 0.1667, 0.6667, 0.4252], ["Si", 0.3333, 0.0, 0.4252], ["Si", 0.1667, 0.1667, 0.4252], ["Si", 0.3333, 0.5, 0.4252], ["Si", 0.5, 0.8333, 0.4252], ["Si", 0.5, 0.3333, 0.4252], ["Si", 0.6667, 0.6667, 0.4252], ["Si", 0.8333, 0.0, 0.4252], ["Si", 0.6667, 0.1667, 0.4252], ["Si", 0.8333, 0.5, 0.4252], ["Si", 0.0, 0.8333, 0.4252], ["Si", 0.0, 0.3333, 0.4252], ["C", 1.0, 0.5, 0.4119], ["C", 0.1667, 0.8333, 0.4119], ["C", 0.0, 0.0, 0.4119], ["C", 0.1667, 0.3333, 0.4119], ["C", 0.3333, 0.6667, 0.4119], ["C", 0.3333, 0.1667, 0.4119], ["C", 0.5, 0.5, 0.4119], ["C", 0.6667, 0.8333, 0.4119], ["C", 0.5, 1.0, 0.4119], ["C", 0.6667, 0.3333, 0.4119], ["C", 0.8333, 0.6667, 0.4119], ["C", 0.8333, 0.1667, 0.4119], ["Si", 1.0, 0.5, 0.3713], ["Si", 0.1667, 0.8333, 0.3713], ["Si", 0.0, 0.0, 0.3713], ["Si", 0.1667, 0.3333, 0.3713], ["Si", 0.3333, 0.6667, 0.3713], ["Si", 0.3333, 0.1667, 0.3713], ["Si", 0.5, 0.5, 0.3713], ["Si", 0.6667, 0.8333, 0.3713], ["Si", 0.5, 1.0, 0.3713], ["Si", 0.6667, 0.3333, 0.3713], ["Si", 0.8333, 0.6667, 0.3713], ["Si", 0.8333, 0.1667, 0.3713], ["C", 0.1667, 0.6667, 0.3578], ["C", 0.3333, 0.0, 0.3578], ["C", 0.1667, 0.1667, 0.3578], ["C", 0.3333, 0.5, 0.3578], ["C", 0.5, 0.8333, 0.3578], ["C", 0.5, 0.3333, 0.3578], ["C", 0.6667, 0.6667, 0.3578], ["C", 0.8333, 0.0, 0.3578], ["C", 0.6667, 0.1667, 0.3578], ["C", 0.8333, 0.5, 0.3578], ["C", 0.0, 0.8333, 0.3578], ["C", 0.0, 0.3333, 0.3578], ["H", 0.1667, 0.6667, 0.3349], ["H", 0.3333, 0.0, 0.3349], ["H", 0.1667, 0.1667, 0.3349], ["H", 0.3333, 0.5, 0.3349], ["H", 0.5, 0.8333, 0.3349], ["H", 0.5, 0.3333, 0.3349], ["H", 0.6667, 0.6667, 0.3349], ["H", 0.8333, 0.0, 0.3349], ["H", 0.6667, 0.1667, 0.3349], ["H", 0.8333, 0.5, 0.3349], ["H", 0.0, 0.8333, 0.3349], ["H", 0.0, 0.3333, 0.3349], ["Si", 0.0011, 0.5022, 0.9998], ["Si", 0.1614, 0.8284, 0.9978], ["Si", 0.0007, 0.0043, 0.0004], ["Si", 0.163, 0.3346, 0.001], ["Si", 0.3353, 0.6709, 0.9998], ["Si", 0.3307, 0.1686, 0.0005], ["Si", 0.5026, 0.505, 0.9989], ["Si", 0.6636, 0.8335, 0.9995], ["Si", 0.4997, 0.0009, 0.0002], ["Si", 0.6631, 0.3307, 0.9996], ["Si", 0.8298, 0.6694, 0.0003], ["Si", 0.8315, 0.1704, 0.9999], ["C", 0.1666, 0.6678, 0.0132], ["C", 0.3297, 0.9982, 0.012], ["C", 0.1657, 0.1697, 0.0146], ["C", 0.3332, 0.5016, 0.0124], ["C", 0.5004, 0.8357, 0.0139], ["C", 0.4993, 0.336, 0.0129], ["C", 0.6654, 0.6697, 0.0141], ["C", 0.831, 0.0014, 0.0124], ["C", 0.6647, 0.1666, 0.014], ["C", 0.8321, 0.5011, 0.0122], ["C", 0.9997, 0.8349, 0.0127], ["C", 0.9977, 0.3352, 0.014], ["Si", 0.1667, 0.6671, 0.0537], ["Si", 0.3323, 0.9991, 0.0533], ["Si", 0.1666, 0.1673, 0.0543], ["Si", 0.3336, 0.5003, 0.0535], ["Si", 0.5004, 0.8338, 0.054], ["Si", 0.5, 0.3341, 0.0536], ["Si", 0.6663, 0.6673, 0.054], ["Si", 0.8326, 0.0, 0.0535], ["Si", 0.6663, 0.1665, 0.054], ["Si", 0.833, 0.5, 0.0534], ["Si", 0.0003, 0.8336, 0.0535], ["Si", 0.9995, 0.3337, 0.0541], ["C", 0.1667, 0.5, 0.0673], ["C", 0.3333, 0.8333, 0.0673], ["C", 0.1667, 1.0, 0.0673], ["C", 0.3333, 0.3333, 0.0673], ["C", 0.5, 0.6667, 0.0673], ["C", 0.5, 0.1667, 0.0673], ["C", 0.6667, 0.5, 0.0673], ["C", 0.8333, 0.8333, 0.0673], ["C", 0.6667, 1.0, 0.0673], ["C", 0.8333, 0.3333, 0.0673], ["C", 0.0, 0.6667, 0.0673], ["C", 0.0, 0.1667, 0.0673], ["Si", 0.1667, 0.5, 0.1079], ["Si", 0.3333, 0.8333, 0.1079], ["Si", 0.1667, 1.0, 0.1079], ["Si", 0.3333, 0.3333, 0.1079], ["Si", 0.5, 0.6667, 0.1079], ["Si", 0.5, 0.1667, 0.1079], ["Si", 0.6667, 0.5, 0.1079], ["Si", 0.8333, 0.8333, 0.1079], ["Si", 0.6667, 1.0, 0.1079], ["Si", 0.8333, 0.3333, 0.1079], ["Si", 0.0, 0.6667, 0.1079], ["Si", 0.0, 0.1667, 0.1079], ["C", 0.1667, 0.6667, 0.1214], ["C", 0.3333, 0.0, 0.1214], ["C", 0.1667, 0.1667, 0.1214], ["C", 0.3333, 0.5, 0.1214], ["C", 0.5, 0.8333, 0.1214], ["C", 0.5, 0.3333, 0.1214], ["C", 0.6667, 0.6667, 0.1214], ["C", 0.8333, 0.0, 0.1214], ["C", 0.6667, 0.1667, 0.1214], ["C", 0.8333, 0.5, 0.1214], ["C", 0.0, 0.8333, 0.1214], ["C", 0.0, 0.3333, 0.1214], ["Si", 0.1667, 0.6667, 0.1618], ["Si", 0.3333, 0.0, 0.1618], ["Si", 0.1667, 0.1667, 0.1618], ["Si", 0.3333, 0.5, 0.1618], ["Si", 0.5, 0.8333, 0.1618], ["Si", 0.5, 0.3333, 0.1618], ["Si", 0.6667, 0.6667, 0.1618], ["Si", 0.8333, 0.0, 0.1618], ["Si", 0.6667, 0.1667, 0.1618], ["Si", 0.8333, 0.5, 0.1618], ["Si", 0.0, 0.8333, 0.1618], ["Si", 0.0, 0.3333, 0.1618], ["C", 1.0, 0.5, 0.1752], ["C", 0.1667, 0.8333, 0.1752], ["C", 0.0, 0.0, 0.1752], ["C", 0.1667, 0.3333, 0.1752], ["C", 0.3333, 0.6667, 0.1752], ["C", 0.3333, 0.1667, 0.1752], ["C", 0.5, 0.5, 0.1752], ["C", 0.6667, 0.8333, 0.1752], ["C", 0.5, 1.0, 0.1752], ["C", 0.6667, 0.3333, 0.1752], ["C", 0.8333, 0.6667, 0.1752], ["C", 0.8333, 0.1667, 0.1752], ["Si", 1.0, 0.5, 0.2157], ["Si", 0.1667, 0.8333, 0.2157], ["Si", 0.0, 0.0, 0.2157], ["Si", 0.1667, 0.3333, 0.2157], ["Si", 0.3333, 0.6667, 0.2157], ["Si", 0.3333, 0.1667, 0.2157], ["Si", 0.5, 0.5, 0.2157], ["Si", 0.6667, 0.8333, 0.2157], ["Si", 0.5, 1.0, 0.2157], ["Si", 0.6667, 0.3333, 0.2157], ["Si", 0.8333, 0.6667, 0.2157], ["Si", 0.8333, 0.1667, 0.2157], ["C", 0.1667, 0.6667, 0.2293], ["C", 0.3333, 0.0, 0.2293], ["C", 0.1667, 0.1667, 0.2293], ["C", 0.3333, 0.5, 0.2293], ["C", 0.5, 0.8333, 0.2293], ["C", 0.5, 0.3333, 0.2293], ["C", 0.6667, 0.6667, 0.2293], ["C", 0.8333, 0.0, 0.2293], ["C", 0.6667, 0.1667, 0.2293], ["C", 0.8333, 0.5, 0.2293], ["C", 0.0, 0.8333, 0.2293], ["C", 0.0, 0.3333, 0.2293], ["H", 0.1667, 0.6667, 0.2522], ["H", 0.3333, 0.0, 0.2522], ["H", 0.1667, 0.1667, 0.2522], ["H", 0.3333, 0.5, 0.2522], ["H", 0.5, 0.8333, 0.2522], ["H", 0.5, 0.3333, 0.2522], ["H", 0.6667, 0.6667, 0.2522], ["H", 0.8333, 0.0, 0.2522], ["H", 0.6667, 0.1667, 0.2522], ["H", 0.8333, 0.5, 0.2522], ["H", 0.0, 0.8333, 0.2522], ["H", 0.0, 0.3333, 0.2522], ["O", 0.5915, 0.7007, 0.8211], ["O", 0.0977, 0.3003, 0.8433], ["Ta", 0.161, 0.1675, 0.8425], ["Ta", 0.5259, 0.2848, 0.8196], ["O", 0.684, 0.7921, 0.7571], ["Ta", 0.5591, 0.0505, 0.7015], ["O", 0.3146, 0.1689, 0.9659], ["O", 0.6075, 0.3871, 0.86], ["O", 0.1896, 0.2112, 0.6757], ["O", 0.1439, 0.0232, 0.9152], ["O", 0.5463, 0.1259, 0.8372], ["Ti", 0.0382, 0.6825, 0.6525], ["O", 0.3034, 0.1997, 0.8707], ["O", 0.8397, 0.1919, 0.6211], ["O", 0.0205, 0.0048, 0.8629], ["O", 0.104, 0.5023, 0.9154], ["O", 0.6603, 0.8305, 0.6222], ["O", 0.6652, 0.1865, 0.6663], ["O", 0.5233, 0.8772, 0.6789], ["Ti", 0.9216, 0.2758, 0.7146], ["O", 0.0892, 0.0427, 0.8088], ["O", 0.3472, 0.2728, 0.8194], ["O", 0.4418, 0.5091, 0.8725], ["O", 0.456, 0.9751, 0.7354], ["O", 0.8357, 0.1906, 0.9649], ["Ta", 0.3401, 0.3693, 0.6505], ["O", 0.3696, 0.6893, 0.623], ["Ta", 0.9646, 0.3819, 0.8413], ["Ta", 0.4513, 0.3579, 0.8916], ["Ti", 0.5951, 0.8071, 0.7901], ["O", 0.8111, 0.2979, 0.9179], ["O", 0.1412, 0.7987, 0.9627], ["O", 0.8296, 0.6692, 0.6216], ["Ta", 0.0794, 0.8703, 0.798], ["O", 0.8154, 0.6766, 0.9656], ["O", 0.1509, 0.6734, 0.6746], ["O", 0.8321, 0.48, 0.6714], ["Ti", 0.3924, 0.088, 0.7532], ["Ti", 0.8266, 0.7791, 0.7382], ["O", 0.8387, 0.2139, 0.8657], ["O", 0.1907, 0.3401, 0.6226], ["O", 0.9583, 0.3064, 0.6764], ["Ti", 0.7782, 0.5797, 0.8405], ["O", 0.5592, 0.2537, 0.9092], ["Ta", 0.5601, 0.7111, 0.8613], ["Ta", 0.1677, 0.1642, 0.9407], ["O", 0.6714, 0.4707, 0.8088], ["O", 0.3827, 0.7137, 0.8519], ["Ta", 0.1068, 0.6778, 0.9288], ["O", 0.1525, 0.8139, 0.6225], ["Ta", 0.1275, 0.1307, 0.7119], ["O", 0.0334, 0.2074, 0.9183], ["O", 0.4862, 0.4947, 0.6216], ["O", 0.1115, 0.5463, 0.8216], ["Ti", 0.7426, 0.435, 0.7081], ["Ti", 0.7622, 0.4289, 0.8983], ["Ta", 0.6973, 0.0859, 0.8395], ["O", 0.0729, 0.2528, 0.7293], ["Ti", 0.2818, 0.7194, 0.8215], ["O", 0.8798, 0.4892, 0.8615], ["Ta", 0.9901, 0.332, 0.9376], ["O", 0.3515, 0.6917, 0.9654], ["O", 0.8334, 0.2773, 0.814], ["O", 0.7515, 0.5959, 0.7233], ["O", 0.5921, 0.2481, 0.7164], ["O", 0.4051, 0.7585, 0.7909], ["O", 0.65, 0.8232, 0.9635], ["O", 0.3413, 0.1799, 0.622], ["O", 0.7538, 0.1067, 0.7146], ["O", 0.3305, 0.3321, 0.9221], ["O", 0.2175, 0.8481, 0.8211], ["Ta", 0.4849, 0.1632, 0.6472], ["O", 0.3097, 0.7827, 0.9176], ["O", 0.6682, 0.3216, 0.622], ["O", 0.7384, 0.6912, 0.8639], ["O", 0.6805, 0.7405, 0.6694], ["O", 0.9319, 0.7195, 0.8215], ["O", 0.0151, 0.5023, 0.9646], ["O", 0.5088, 0.9998, 0.9647], ["O", 0.3841, 0.5404, 0.6697], ["O", 0.553, 0.7259, 0.9122], ["O", 0.4827, 0.327, 0.6653], ["O", 0.2876, 0.1524, 0.7309], ["O", 0.5979, 0.0091, 0.9169], ["O", 0.8916, 0.5627, 0.9201], ["Ta", 0.8466, 0.3313, 0.6482], ["Ti", 0.9973, 0.8855, 0.8941], ["O", 0.4893, 0.0235, 0.621], ["O", 0.9603, 0.9501, 0.717], ["O", 0.0164, 0.0256, 0.966], ["O", 0.6393, 0.5159, 0.9116], ["O", 0.3979, 0.0423, 0.6782], ["Ti", 0.8484, 0.8142, 0.6461], ["Ta", 0.5127, 0.734, 0.6543], ["Ta", 0.4843, 0.8307, 0.9356], ["O", 0.6501, 0.306, 0.9652], ["O", 0.9839, 0.4961, 0.6232], ["O", 0.9689, 0.9765, 0.6228], ["O", 0.9464, 0.7935, 0.7664], ["O", 0.8423, 0.82, 0.9171], ["Ta", 0.6787, 0.6706, 0.938], ["O", 0.0796, 0.7719, 0.8964], ["O", 0.5047, 0.201, 0.7826], ["O", 0.6967, 0.9892, 0.8049], ["Ti", 0.627, 0.1747, 0.9361], ["O", 0.8836, 0.413, 0.7262], ["O", 0.9725, 0.8044, 0.6691], ["O", 0.6517, 0.9218, 0.8619], ["O", 0.2357, 0.9499, 0.7699], ["O", 0.5262, 0.531, 0.9644], ["O", 0.1433, 0.3248, 0.9656]]}, "structure_after_r2scan": {"lattice_angstrom": [[9.228, 5.328, 0.0], [-9.228, 5.328, 0.0], [0.0, 0.0, 46.683]], "sites_fractional": [["Si", 0.0006, 0.5001, 0.5869], ["Si", 0.1634, 0.8295, 0.5881], ["Si", 0.994, 0.9942, 0.5882], ["Si", 0.1698, 0.333, 0.5876], ["Si", 0.3379, 0.6687, 0.588], ["Si", 0.3312, 0.1651, 0.5865], ["Si", 0.499, 0.5001, 0.5869], ["Si", 0.664, 0.8333, 0.5868], ["Si", 0.4977, 0.0016, 0.5863], ["Si", 0.6674, 0.3313, 0.5867], ["Si", 0.8324, 0.6659, 0.5863], ["Si", 0.8333, 0.1667, 0.5859], ["C", 0.1682, 0.6651, 0.5745], ["C", 0.3293, 0.9981, 0.5737], ["C", 0.1633, 0.1632, 0.5746], ["C", 0.3334, 0.5004, 0.5736], ["C", 0.4996, 0.8356, 0.5735], ["C", 0.5003, 0.3329, 0.574], ["C", 0.6654, 0.6663, 0.5737], ["C", 0.8315, 0.9993, 0.5738], ["C", 0.6665, 0.1661, 0.5729], ["C", 0.8332, 0.4989, 0.5738], ["C", 0.999, 0.8319, 0.5735], ["C", 0.0026, 0.3341, 0.5742], ["Si", 0.1671, 0.6661, 0.5336], ["Si", 0.3319, 0.9993, 0.5333], ["Si", 0.1657, 0.1655, 0.5336], ["Si", 0.3331, 0.5002, 0.5333], ["Si", 0.4999, 0.8338, 0.5332], ["Si", 0.5002, 0.3334, 0.5332], ["Si", 0.6662, 0.6666, 0.5332], ["Si", 0.8328, 0.9996, 0.5332], ["Si", 0.6665, 0.1663, 0.5328], ["Si", 0.8332, 0.4997, 0.5331], ["Si", 0.0001, 0.8334, 0.5333], ["Si", 0.0011, 0.3339, 0.5333], ["C", 0.1667, 0.5, 0.5197], ["C", 0.3333, 0.8333, 0.5197], ["C", 0.1667, 1.0, 0.5197], ["C", 0.3333, 0.3333, 0.5197], ["C", 0.5, 0.6667, 0.5197], ["C", 0.5, 0.1667, 0.5197], ["C", 0.6667, 0.5, 0.5197], ["C", 0.8333, 0.8333, 0.5197], ["C", 0.6667, 1.0, 0.5197], ["C", 0.8333, 0.3333, 0.5197], ["C", 0.0, 0.6667, 0.5197], ["C", 0.0, 0.1667, 0.5197], ["Si", 0.1667, 0.5, 0.4792], ["Si", 0.3333, 0.8333, 0.4792], ["Si", 0.1667, 1.0, 0.4792], ["Si", 0.3333, 0.3333, 0.4792], ["Si", 0.5, 0.6667, 0.4792], ["Si", 0.5, 0.1667, 0.4792], ["Si", 0.6667, 0.5, 0.4792], ["Si", 0.8333, 0.8333, 0.4792], ["Si", 0.6667, 1.0, 0.4792], ["Si", 0.8333, 0.3333, 0.4792], ["Si", 0.0, 0.6667, 0.4792], ["Si", 0.0, 0.1667, 0.4792], ["C", 0.1667, 0.6667, 0.4656], ["C", 0.3333, 0.0, 0.4656], ["C", 0.1667, 0.1667, 0.4656], ["C", 0.3333, 0.5, 0.4656], ["C", 0.5, 0.8333, 0.4656], ["C", 0.5, 0.3333, 0.4656], ["C", 0.6667, 0.6667, 0.4656], ["C", 0.8333, 0.0, 0.4656], ["C", 0.6667, 0.1667, 0.4656], ["C", 0.8333, 0.5, 0.4656], ["C", 0.0, 0.8333, 0.4656], ["C", 0.0, 0.3333, 0.4656], ["Si", 0.1667, 0.6667, 0.4252], ["Si", 0.3333, 0.0, 0.4252], ["Si", 0.1667, 0.1667, 0.4252], ["Si", 0.3333, 0.5, 0.4252], ["Si", 0.5, 0.8333, 0.4252], ["Si", 0.5, 0.3333, 0.4252], ["Si", 0.6667, 0.6667, 0.4252], ["Si", 0.8333, 0.0, 0.4252], ["Si", 0.6667, 0.1667, 0.4252], ["Si", 0.8333, 0.5, 0.4252], ["Si", 0.0, 0.8333, 0.4252], ["Si", 0.0, 0.3333, 0.4252], ["C", 1.0, 0.5, 0.4119], ["C", 0.1667, 0.8333, 0.4119], ["C", 0.0, 0.0, 0.4119], ["C", 0.1667, 0.3333, 0.4119], ["C", 0.3333, 0.6667, 0.4119], ["C", 0.3333, 0.1667, 0.4119], ["C", 0.5, 0.5, 0.4119], ["C", 0.6667, 0.8333, 0.4119], ["C", 0.5, 1.0, 0.4119], ["C", 0.6667, 0.3333, 0.4119], ["C", 0.8333, 0.6667, 0.4119], ["C", 0.8333, 0.1667, 0.4119], ["Si", 1.0, 0.5, 0.3713], ["Si", 0.1667, 0.8333, 0.3713], ["Si", 0.0, 0.0, 0.3713], ["Si", 0.1667, 0.3333, 0.3713], ["Si", 0.3333, 0.6667, 0.3713], ["Si", 0.3333, 0.1667, 0.3713], ["Si", 0.5, 0.5, 0.3713], ["Si", 0.6667, 0.8333, 0.3713], ["Si", 0.5, 1.0, 0.3713], ["Si", 0.6667, 0.3333, 0.3713], ["Si", 0.8333, 0.6667, 0.3713], ["Si", 0.8333, 0.1667, 0.3713], ["C", 0.1667, 0.6667, 0.3578], ["C", 0.3333, 0.0, 0.3578], ["C", 0.1667, 0.1667, 0.3578], ["C", 0.3333, 0.5, 0.3578], ["C", 0.5, 0.8333, 0.3578], ["C", 0.5, 0.3333, 0.3578], ["C", 0.6667, 0.6667, 0.3578], ["C", 0.8333, 0.0, 0.3578], ["C", 0.6667, 0.1667, 0.3578], ["C", 0.8333, 0.5, 0.3578], ["C", 0.0, 0.8333, 0.3578], ["C", 0.0, 0.3333, 0.3578], ["H", 0.1667, 0.6667, 0.3349], ["H", 0.3333, 0.0, 0.3349], ["H", 0.1667, 0.1667, 0.3349], ["H", 0.3333, 0.5, 0.3349], ["H", 0.5, 0.8333, 0.3349], ["H", 0.5, 0.3333, 0.3349], ["H", 0.6667, 0.6667, 0.3349], ["H", 0.8333, 0.0, 0.3349], ["H", 0.6667, 0.1667, 0.3349], ["H", 0.8333, 0.5, 0.3349], ["H", 0.0, 0.8333, 0.3349], ["H", 0.0, 0.3333, 0.3349], ["Si", 0.0033, 0.5014, 0.0], ["Si", 0.1633, 0.8277, 0.9982], ["Si", 0.0017, 0.0028, 0.0003], ["Si", 0.1651, 0.333, 0.0012], ["Si", 0.3364, 0.6699, 0.9998], ["Si", 0.3316, 0.1666, 0.0004], ["Si", 0.5034, 0.503, 0.9992], ["Si", 0.6649, 0.8316, 0.9998], ["Si", 0.5016, 0.9993, 0.0004], ["Si", 0.6643, 0.3295, 0.9999], ["Si", 0.832, 0.6673, 0.001], ["Si", 0.8326, 0.1697, 0.9998], ["C", 0.1681, 0.667, 0.0133], ["C", 0.3317, 0.9973, 0.0119], ["C", 0.1668, 0.168, 0.0145], ["C", 0.3343, 0.5008, 0.0124], ["C", 0.5016, 0.8341, 0.0139], ["C", 0.4999, 0.3341, 0.0129], ["C", 0.6669, 0.6681, 0.0142], ["C", 0.8323, 0.0007, 0.0122], ["C", 0.6662, 0.1655, 0.014], ["C", 0.8337, 0.4993, 0.0124], ["C", 0.001, 0.834, 0.0128], ["C", 0.9992, 0.3339, 0.0139], ["Si", 0.167, 0.6669, 0.0537], ["Si", 0.3326, 0.9988, 0.0533], ["Si", 0.1667, 0.167, 0.0543], ["Si", 0.3337, 0.5002, 0.0535], ["Si", 0.5005, 0.8335, 0.054], ["Si", 0.4999, 0.3337, 0.0536], ["Si", 0.6664, 0.667, 0.0541], ["Si", 0.8327, 1.0, 0.0535], ["Si", 0.6666, 0.1662, 0.0541], ["Si", 0.8333, 0.4996, 0.0535], ["Si", 0.0006, 0.8336, 0.0536], ["Si", 0.9996, 0.3333, 0.0541], ["C", 0.1667, 0.5, 0.0673], ["C", 0.3333, 0.8333, 0.0673], ["C", 0.1667, 1.0, 0.0673], ["C", 0.3333, 0.3333, 0.0673], ["C", 0.5, 0.6667, 0.0673], ["C", 0.5, 0.1667, 0.0673], ["C", 0.6667, 0.5, 0.0673], ["C", 0.8333, 0.8333, 0.0673], ["C", 0.6667, 1.0, 0.0673], ["C", 0.8333, 0.3333, 0.0673], ["C", 0.0, 0.6667, 0.0673], ["C", 0.0, 0.1667, 0.0673], ["Si", 0.1667, 0.5, 0.1079], ["Si", 0.3333, 0.8333, 0.1079], ["Si", 0.1667, 1.0, 0.1079], ["Si", 0.3333, 0.3333, 0.1079], ["Si", 0.5, 0.6667, 0.1079], ["Si", 0.5, 0.1667, 0.1079], ["Si", 0.6667, 0.5, 0.1079], ["Si", 0.8333, 0.8333, 0.1079], ["Si", 0.6667, 1.0, 0.1079], ["Si", 0.8333, 0.3333, 0.1079], ["Si", 0.0, 0.6667, 0.1079], ["Si", 0.0, 0.1667, 0.1079], ["C", 0.1667, 0.6667, 0.1214], ["C", 0.3333, 0.0, 0.1214], ["C", 0.1667, 0.1667, 0.1214], ["C", 0.3333, 0.5, 0.1214], ["C", 0.5, 0.8333, 0.1214], ["C", 0.5, 0.3333, 0.1214], ["C", 0.6667, 0.6667, 0.1214], ["C", 0.8333, 0.0, 0.1214], ["C", 0.6667, 0.1667, 0.1214], ["C", 0.8333, 0.5, 0.1214], ["C", 0.0, 0.8333, 0.1214], ["C", 0.0, 0.3333, 0.1214], ["Si", 0.1667, 0.6667, 0.1618], ["Si", 0.3333, 0.0, 0.1618], ["Si", 0.1667, 0.1667, 0.1618], ["Si", 0.3333, 0.5, 0.1618], ["Si", 0.5, 0.8333, 0.1618], ["Si", 0.5, 0.3333, 0.1618], ["Si", 0.6667, 0.6667, 0.1618], ["Si", 0.8333, 0.0, 0.1618], ["Si", 0.6667, 0.1667, 0.1618], ["Si", 0.8333, 0.5, 0.1618], ["Si", 0.0, 0.8333, 0.1618], ["Si", 0.0, 0.3333, 0.1618], ["C", 1.0, 0.5, 0.1752], ["C", 0.1667, 0.8333, 0.1752], ["C", 0.0, 0.0, 0.1752], ["C", 0.1667, 0.3333, 0.1752], ["C", 0.3333, 0.6667, 0.1752], ["C", 0.3333, 0.1667, 0.1752], ["C", 0.5, 0.5, 0.1752], ["C", 0.6667, 0.8333, 0.1752], ["C", 0.5, 1.0, 0.1752], ["C", 0.6667, 0.3333, 0.1752], ["C", 0.8333, 0.6667, 0.1752], ["C", 0.8333, 0.1667, 0.1752], ["Si", 1.0, 0.5, 0.2157], ["Si", 0.1667, 0.8333, 0.2157], ["Si", 0.0, 0.0, 0.2157], ["Si", 0.1667, 0.3333, 0.2157], ["Si", 0.3333, 0.6667, 0.2157], ["Si", 0.3333, 0.1667, 0.2157], ["Si", 0.5, 0.5, 0.2157], ["Si", 0.6667, 0.8333, 0.2157], ["Si", 0.5, 1.0, 0.2157], ["Si", 0.6667, 0.3333, 0.2157], ["Si", 0.8333, 0.6667, 0.2157], ["Si", 0.8333, 0.1667, 0.2157], ["C", 0.1667, 0.6667, 0.2293], ["C", 0.3333, 0.0, 0.2293], ["C", 0.1667, 0.1667, 0.2293], ["C", 0.3333, 0.5, 0.2293], ["C", 0.5, 0.8333, 0.2293], ["C", 0.5, 0.3333, 0.2293], ["C", 0.6667, 0.6667, 0.2293], ["C", 0.8333, 0.0, 0.2293], ["C", 0.6667, 0.1667, 0.2293], ["C", 0.8333, 0.5, 0.2293], ["C", 0.0, 0.8333, 0.2293], ["C", 0.0, 0.3333, 0.2293], ["H", 0.1667, 0.6667, 0.2522], ["H", 0.3333, 0.0, 0.2522], ["H", 0.1667, 0.1667, 0.2522], ["H", 0.3333, 0.5, 0.2522], ["H", 0.5, 0.8333, 0.2522], ["H", 0.5, 0.3333, 0.2522], ["H", 0.6667, 0.6667, 0.2522], ["H", 0.8333, 0.0, 0.2522], ["H", 0.6667, 0.1667, 0.2522], ["H", 0.8333, 0.5, 0.2522], ["H", 0.0, 0.8333, 0.2522], ["H", 0.0, 0.3333, 0.2522], ["O", 0.6498, 0.6943, 0.8255], ["O", 0.1357, 0.295, 0.8424], ["Ta", 0.1917, 0.1567, 0.8428], ["Ta", 0.5731, 0.2858, 0.8214], ["O", 0.7502, 0.7873, 0.7626], ["Ta", 0.5674, 0.0348, 0.6996], ["O", 0.3148, 0.1627, 0.9658], ["O", 0.6405, 0.3832, 0.8625], ["O", 0.202, 0.2026, 0.6768], ["O", 0.139, 0.0136, 0.9147], ["O", 0.5882, 0.1233, 0.8385], ["Ti", 0.0428, 0.6819, 0.6523], ["O", 0.3269, 0.1836, 0.8719], ["O", 0.8404, 0.1868, 0.6209], ["O", 0.0388, 0.0031, 0.8624], ["O", 0.1203, 0.5055, 0.916], ["O", 0.6591, 0.8264, 0.622], ["O", 0.6715, 0.1859, 0.6671], ["O", 0.5238, 0.8623, 0.6784], ["Ti", 0.9347, 0.2613, 0.7126], ["O", 0.1316, 0.0324, 0.8092], ["O", 0.3924, 0.2654, 0.8213], ["O", 0.4757, 0.5017, 0.8726], ["O", 0.4802, 0.9795, 0.7351], ["O", 0.8349, 0.1905, 0.9643], ["Ta", 0.3395, 0.3593, 0.6501], ["O", 0.3666, 0.6822, 0.6227], ["Ta", 0.0008, 0.377, 0.8418], ["Ta", 0.4681, 0.3436, 0.8937], ["Ti", 0.6493, 0.7947, 0.794], ["O", 0.8267, 0.2967, 0.9169], ["O", 0.1462, 0.7995, 0.9627], ["O", 0.8323, 0.6649, 0.6214], ["Ta", 0.1406, 0.8714, 0.7964], ["O", 0.8207, 0.6704, 0.9661], ["O", 0.1563, 0.6749, 0.6747], ["O", 0.8412, 0.4759, 0.6719], ["Ti", 0.4521, 0.1247, 0.7515], ["Ti", 0.8822, 0.7698, 0.7412], ["O", 0.8828, 0.2092, 0.8666], ["O", 0.1909, 0.3342, 0.6227], ["O", 0.9684, 0.302, 0.6745], ["Ti", 0.8314, 0.5941, 0.841], ["O", 0.5762, 0.2494, 0.9106], ["Ta", 0.5964, 0.704, 0.8653], ["Ta", 0.1674, 0.1534, 0.9401], ["O", 0.7213, 0.4735, 0.8112], ["O", 0.4271, 0.7077, 0.8518], ["Ta", 0.1176, 0.6796, 0.9292], ["O", 0.1547, 0.8127, 0.6224], ["Ta", 0.1599, 0.1332, 0.7143], ["O", 0.042, 0.2084, 0.9181], ["O", 0.4883, 0.4979, 0.6222], ["O", 0.1525, 0.5355, 0.8211], ["Ti", 0.7599, 0.4261, 0.7088], ["Ti", 0.7767, 0.4249, 0.8978], ["Ta", 0.7362, 0.0785, 0.8416], ["O", 0.0836, 0.2422, 0.7291], ["Ti", 0.3281, 0.7003, 0.8199], ["O", 0.9135, 0.4838, 0.8612], ["Ta", 0.0044, 0.3357, 0.9378], ["O", 0.3528, 0.6908, 0.9651], ["O", 0.8686, 0.2708, 0.815], ["O", 0.7841, 0.5915, 0.7245], ["O", 0.6032, 0.2439, 0.7191], ["O", 0.456, 0.7293, 0.7909], ["O", 0.6515, 0.8175, 0.9637], ["O", 0.3441, 0.1788, 0.6223], ["O", 0.7652, 0.0942, 0.7116], ["O", 0.3377, 0.3215, 0.9215], ["O", 0.2738, 0.836, 0.8172], ["Ta", 0.4912, 0.1627, 0.647], ["O", 0.3215, 0.7871, 0.9172], ["O", 0.6721, 0.3189, 0.6224], ["O", 0.7929, 0.6982, 0.8684], ["O", 0.6765, 0.7231, 0.6679], ["O", 0.9863, 0.7313, 0.8238], ["O", 0.021, 0.5017, 0.9647], ["O", 0.5168, 0.9975, 0.9649], ["O", 0.3773, 0.5272, 0.6699], ["O", 0.5602, 0.7196, 0.9119], ["O", 0.4891, 0.3258, 0.6649], ["O", 0.3289, 0.186, 0.7334], ["O", 0.614, 0.0071, 0.9178], ["O", 0.9058, 0.5623, 0.9196], ["Ta", 0.8527, 0.3278, 0.6475], ["Ti", 0.99, 0.868, 0.8926], ["O", 0.4919, 0.0215, 0.621], ["O", 0.0098, 0.9439, 0.7216], ["O", 0.0157, 0.0211, 0.9657], ["O", 0.6507, 0.5103, 0.9135], ["O", 0.4088, 0.0418, 0.6787], ["Ti", 0.8478, 0.8087, 0.6456], ["Ta", 0.5094, 0.7168, 0.653], ["Ta", 0.4929, 0.829, 0.9357], ["O", 0.6548, 0.3045, 0.9654], ["O", 0.9868, 0.4941, 0.6231], ["O", 0.968, 0.9718, 0.6227], ["O", 0.0051, 0.7642, 0.7667], ["O", 0.8476, 0.8178, 0.9187], ["Ta", 0.6851, 0.6643, 0.9392], ["O", 0.0899, 0.7722, 0.8963], ["O", 0.5607, 0.215, 0.7828], ["O", 0.739, 0.9791, 0.8077], ["Ti", 0.649, 0.1728, 0.9384], ["O", 0.8988, 0.3982, 0.7254], ["O", 0.9702, 0.7981, 0.669], ["O", 0.6884, 0.9166, 0.8647], ["O", 0.2888, 0.9817, 0.7698], ["O", 0.5273, 0.5269, 0.9646], ["O", 0.1473, 0.3215, 0.9657]]}, "definitions": "The barrier for holes is the channel's valence edge less the insulator's, and that for electrons is the insulator's conduction edge less the channel's. By our own rule, the glass's valence edge passes over one filled level for every 20 anions, which in oxides usually puts it 0.2 to 0.7 eV under the highest, and with nitrogen can put it further. Its conduction edge passes over up to as many empty levels that are spread over fewer than ten atoms.", "notes_on_the_results": {"known_limit": "Against 12 measured cases on GaN and SiC, ten of this method's conduction edges were within about 0.8 eV, as often high as low. MgO's was about 3 eV too low, and that of an oxide of Al and Ti 1.5 eV too high. So a change in the barrier for electrons between insulators was no better than predicting none. "}, "run_times": ["r²SCAN and HSE06 on the channel's crystal (8 atoms): 8 s on 16 vCPUs (Intel Xeon).", "melt, quench and vibrations of the glass with PET-MAD, 6 runs (99 atoms): 1,526 to 2,087 s each on 4 vCPUs (AMD EPYC).", "r²SCAN relaxation of the glass in the DFT code, 6 runs (99 atoms): 142 to 1,364 s each on 16 vCPUs (AMD EPYC, Intel Xeon).", "levels of the glass in the DFT code, once with HSE06 and twice with dielectric-dependent PBE0, 6 runs (99 atoms): 264 to 452 s each on 16 vCPUs (AMD EPYC, Intel Xeon).", "melt and quench of the insulator on the channel with PET-MAD, 10 runs (279 atoms): 849 to 2,182 s each on 16 vCPUs (AMD EPYC, Intel Xeon).", "r²SCAN relaxation of the stack in the DFT code, 10 runs (375 atoms): 175 to 497 s each on 16 vCPUs (AMD EPYC, Intel Xeon)."]}